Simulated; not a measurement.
{"material": "amorphous C₆₅Si₃₀H₅ at 2.129 g/cm³", "family": "covalent amorphous films", "design": {"base": "C", "second": "H", "second_percent": 5, "third": "Si", "third_percent": 30, "fourth": null, "fourth_percent": 0, "packing": 78}, "nominal_atomic_percent": {"C": 65.0, "H": 5.0, "Si": 30.0}, "method": "One cell of this glass, which learned potentials quenched from the melt and DFT then relaxed. One cell's values scatter about the glass's. Springs hindered gas molecules from forming while it was hot, and where there is Si they also hinder any O from bonding to C or H. The density is an input. So fast a quench leaves far more dangling bonds than a real film has, and the composition may really crystallise or unmix. VASP then calculated the cells in r²SCAN+rVV10 at one k-point, without spin. A cell counts as relaxed if no force is over 0.15 eV/Å. A learned potential proposes how the ions follow a strain or a field, and directions in which it slides are pinned. That can leave one cell's modulus a fifth too high. The moduli are Voigt's averages, an upper bound. Neighbours are counted within 0.4 Å of the sum of their covalent radii but not across four-membered rings, and their means are over the atoms other than hydrogen. The mean bond length averages each kind of bond's median, and leaves out bonds to hydrogen. The formation energy is from the elements' crystals and molecules, whose runs had their own cutoff and k-meshes, with no correction. The electrons' responses are plain r²SCAN's. The spectrum is of independent electrons on a finer mesh, with the empty bands raised by HSE06's shift. The index is at 633 nm, from ε∞ in a finite field, with that spectrum's dispersion. A defect's absorption can pull a cell's index below √ε∞.", "check_against_measurements": {"summary": "Against measurements on deposited films, at their measured densities, this method's mean error, and its root-mean-square error in a change, were: Young's modulus 15% high and 31% (9 cases, and 4 with no value); index 31% high and 76% (10 cases, and 7 with no value); dielectric constant κ 4% low and 23% (13 cases, and 1 with no value). Over amorphous materials of all sorts, they were 1% high and 2% for 50 bond lengths, and 1% high and 13% for 53 coordination numbers. The index did no better than predicting no change. No formation energy or thermal conductivity was compared.", "properties": {"Young's modulus": {"bar": "missed, with an error in a change of 31%, against a bar of 22% and 143% for predicting no change", "least_change_taken_as_resolved": "37%"}, "dielectric constant κ": {"bar": "missed, with an error in a change of 23%, against a bar of 15% and 40% for predicting no change", "least_change_taken_as_resolved": "27%"}, "mean bond length": {"bar": "missed, with an error in a change of 2.7% among films, against a bar of 2% and 22% for predicting no change", "least_change_taken_as_resolved": "4%"}, "mean coordination number": {"bar": "missed, with an error in a change of 13% (15% among films), against a bar of 10% and 69% for predicting no change", "least_change_taken_as_resolved": "17%"}}, "failed": {"refractive index": "an error in a change of 76%, against a bar of 3.5% and 18% for predicting no change"}}, "atoms_in_the_cell": {"C": 68, "H": 6, "Si": 31}, "density_g_per_cm3": 2.129, "youngs_modulus_gpa": 135.341, "mean_coordination": 3.434, "mean_bond_length_angstrom": 1.77, "formation_energy_ev_per_atom": 0.464, "pressure_gpa": -0.502, "bulk_modulus_gpa": 88.35, "shear_modulus_gpa": 54.367, "failures": [], "structure_from_the_learned_potential": {"cubic_cell_side_angstrom": 10.972, "positions_angstrom": {"C": [[2.826, 10.087, 10.075], [0.581, 2.212, 7.756], [10.229, 10.106, 0.546], [0.253, 1.589, 10.481], [8.587, 10.224, 5.164], [7.06, 4.948, 10.699], [0.253, 5.506, 6.472], [0.611, 2.683, 6.363], [5.908, 4.203, 2.447], [0.044, 2.329, 3.157], [4.083, 8.789, 7.856], [3.41, 6.806, 0.254], [2.075, 4.882, 10.622], [10.917, 9.653, 5.938], [8.91, 8.087, 6.0], [0.01, 0.922, 8.107], [5.072, 2.127, 1.348], [9.817, 8.973, 6.785], [6.245, 3.71, 10.898], [5.046, 7.858, 7.3], [6.947, 2.825, 6.491], [5.095, 1.172, 0.211], [1.687, 8.492, 4.553], [6.199, 5.57, 2.455], [4.535, 1.692, 2.572], [5.119, 0.807, 8.617], [6.107, 0.171, 5.993], [8.37, 2.158, 5.865], [0.75, 3.722, 1.323], [10.053, 10.419, 10.033], [8.24, 8.876, 5.037], [10.15, 8.656, 2.476], [6.068, 2.854, 9.752], [7.981, 1.016, 8.42], [2.581, 4.915, 9.28], [9.98, 5.146, 6.307], [10.709, 3.531, 3.902], [7.043, 9.681, 10.709], [3.382, 4.127, 5.904], [1.255, 3.796, 0.022], [1.134, 3.042, 8.739], [10.809, 0.631, 9.547], [9.574, 10.371, 6.161], [0.871, 4.83, 2.192], [4.693, 2.514, 3.725], [0.16, 4.741, 3.426], [1.686, 5.895, 1.838], [0.083, 1.401, 0.905], [4.038, 6.631, 10.001], [0.227, 2.492, 1.761], [9.717, 8.943, 1.154], [5.579, 3.585, 3.723], [5.777, 9.161, 10.053], [7.155, 5.721, 5.26], [1.911, 4.127, 8.34], [4.559, 4.733, 6.238], [10.759, 0.13, 1.429], [5.367, 1.645, 9.81], [0.031, 10.887, 2.836], [0.908, 2.778, 10.092], [10.847, 9.552, 3.307], [1.952, 9.219, 9.95], [5.729, 3.382, 1.216], [3.665, 5.773, 8.984], [2.582, 8.137, 5.575], [2.384, 5.897, 0.619], [0.454, 9.162, 4.635], [0.297, 1.053, 3.697]], "H": [[2.028, 8.351, 3.531], [8.109, 4.702, 10.947], [4.328, 0.402, 0.314], [9.878, 7.696, 2.904], [0.018, 5.646, 4.004], [1.844, 6.704, 2.534]], "Si": [[8.172, 8.195, 0.34], [5.134, 10.06, 4.836], [6.643, 10.834, 7.752], [7.292, 2.929, 8.313], [1.392, 1.309, 5.244], [4.153, 10.802, 2.807], [6.191, 4.204, 5.427], [6.789, 0.3, 0.733], [9.282, 0.935, 7.152], [8.528, 6.311, 6.16], [8.341, 7.332, 9.043], [5.265, 1.622, 6.729], [6.511, 8.559, 8.335], [1.657, 4.31, 6.549], [8.265, 0.121, 10.013], [7.527, 0.72, 4.857], [5.019, 7.724, 0.045], [4.943, 5.893, 7.674], [9.927, 3.341, 5.585], [7.023, 8.662, 3.692], [2.348, 8.655, 7.314], [1.191, 10.661, 6.909], [1.124, 7.799, 9.146], [4.43, 7.853, 5.405], [7.212, 5.277, 8.819], [6.712, 6.399, 0.913], [6.135, 6.587, 4.013], [4.39, 10.086, 9.146], [6.569, 10.769, 2.922], [10.09, 8.782, 8.692], [3.569, 2.37, 5.221]]}}, "structure_relaxed_by_dft": {"cubic_cell_side_angstrom": 10.972, "positions_angstrom": {"C": [[2.831, 10.176, 10.11], [0.581, 2.191, 7.764], [10.24, 10.07, 0.543], [0.305, 1.542, 10.493], [8.586, 10.241, 5.141], [7.045, 4.973, 10.709], [0.182, 5.626, 6.466], [0.602, 2.671, 6.372], [5.854, 4.233, 2.43], [0.052, 2.298, 3.175], [4.079, 8.827, 7.864], [3.419, 6.78, 0.221], [2.112, 4.835, 10.63], [10.934, 9.679, 5.93], [8.933, 8.094, 5.953], [0.052, 0.884, 8.119], [5.026, 2.146, 1.333], [9.864, 8.973, 6.743], [6.204, 3.74, 10.893], [5.051, 7.91, 7.303], [6.92, 2.83, 6.477], [5.136, 1.188, 0.207], [1.686, 8.46, 4.553], [6.144, 5.607, 2.455], [4.48, 1.705, 2.56], [5.134, 0.831, 8.611], [6.083, 0.174, 5.997], [8.309, 2.17, 5.866], [0.777, 3.685, 1.342], [10.069, 10.391, 10.027], [8.23, 8.897, 5.016], [10.152, 8.63, 2.484], [6.028, 2.907, 9.732], [7.997, 1.046, 8.415], [2.592, 4.89, 9.272], [9.922, 5.11, 6.311], [10.718, 3.503, 3.924], [7.05, 9.71, 10.712], [3.337, 4.154, 5.909], [1.282, 3.759, 0.037], [1.129, 3.026, 8.744], [10.857, 0.584, 9.551], [9.604, 10.408, 6.112], [0.922, 4.785, 2.223], [4.649, 2.541, 3.707], [0.184, 4.709, 3.446], [1.753, 5.84, 1.863], [0.114, 1.358, 0.916], [4.083, 6.549, 10.0], [0.247, 2.457, 1.78], [9.718, 8.915, 1.154], [5.539, 3.61, 3.707], [5.777, 9.19, 10.043], [7.098, 5.75, 5.266], [1.872, 4.136, 8.332], [4.545, 4.726, 6.248], [10.768, 0.095, 1.434], [5.37, 1.662, 9.811], [0.032, 10.861, 2.843], [0.934, 2.738, 10.098], [10.855, 9.522, 3.302], [1.96, 9.299, 9.987], [5.675, 3.415, 1.205], [3.718, 5.696, 8.978], [2.595, 8.132, 5.598], [2.419, 5.854, 0.627], [0.487, 9.161, 4.624], [0.288, 1.017, 3.721]], "H": [[1.995, 8.243, 3.53], [8.087, 4.703, 0.006], [4.433, 0.354, 0.322], [9.871, 7.671, 2.917], [0.006, 5.63, 3.997], [1.92, 6.652, 2.56]], "Si": [[8.157, 8.203, 0.341], [5.11, 10.055, 4.837], [6.653, 10.864, 7.744], [7.273, 2.991, 8.309], [1.39, 1.312, 5.266], [4.138, 10.807, 2.803], [6.173, 4.2, 5.416], [6.89, 0.353, 0.728], [9.282, 0.941, 7.129], [8.549, 6.317, 6.06], [8.344, 7.381, 9.08], [5.252, 1.644, 6.722], [6.515, 8.588, 8.34], [1.593, 4.366, 6.543], [8.286, 0.091, 9.964], [7.506, 0.717, 4.856], [5.027, 7.718, 10.95], [4.966, 5.878, 7.657], [9.9, 3.338, 5.612], [6.952, 8.695, 3.709], [2.345, 8.693, 7.338], [1.192, 10.667, 6.943], [1.177, 7.812, 9.213], [4.415, 7.792, 5.416], [7.218, 5.342, 8.831], [6.706, 6.427, 0.929], [6.073, 6.605, 4.009], [4.386, 10.131, 9.175], [6.537, 10.793, 2.888], [10.135, 8.76, 8.664], [3.552, 2.382, 5.222]]}}, "run_times": ["melt and quenches on learned NEPs in LAMMPS, and an anneal on PET-MAD-S 1.6, 6 runs (101 to 105 atoms): 5,407 to 5,930 s each on 4 vCPUs (AMD EPYC).", "r²SCAN+rVV10 relaxation in VASP, 4 runs (101 to 105 atoms): 318 to 944 s each on 16 vCPUs (AMD EPYC, Intel Xeon).", "r²SCAN response to a field in VASP, 2 runs (101 to 105 atoms): 1,177 to 2,894 s each on 16 vCPUs (AMD EPYC, Intel Xeon).", "a step, with no result: 4,032 s on 16 vCPUs (Intel Xeon).", "r²SCAN+rVV10 force constants in VASP, 2 runs (101 to 105 atoms): 287 to 721 s each on 16 vCPUs (AMD EPYC, Intel Xeon).", "r²SCAN+rVV10 elastic constants in VASP, 4 runs (101 to 105 atoms): 656 to 915 s each on 16 vCPUs (AMD EPYC, Intel Xeon).", "HSE06 levels in VASP, 2 runs (101 to 105 atoms): 84 to 107 s each on 16 vCPUs (AMD EPYC).", "r²SCAN optical spectrum in VASP, 2 runs (101 to 105 atoms): 328 to 352 s each on 16 vCPUs (AMD EPYC, Intel Xeon)."]}